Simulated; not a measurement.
{"formula": "ScV2Al20", "space_group": "Fd-3m", "property": "surface energy and work function", "of": {"face": "(1 1 0)", "termination": "1.5 Al (out of 5 Al), with half a plane of VAl at 1.19 Å, 2 Al at 1.34 Å, 3.5 Al (out of 5 Al) at 2.34 Å and ScVAl5 at 3.72 Å beneath it as cut"}, "method": {"name": "r²SCAN on a slab", "program": "dft"}, "notes": ["The cut isn't flat, but goes round some atoms.", "The cut breaks 41.4 Al–Al (2.66 to 3.05 Å), 11.0 Sc–Al (3.10 to 3.15 Å) and 4.1 V–Al (2.54 Å) bonds per nm², for the two new faces together.", "The slab is bare and stoichiometric. A learned potential (PET-OMat) chose its cut and starting positions, from which r²SCAN relaxed it, with its middle held."], "caution": "Some of these results are doubtful; see the notes after them.", "structure": {"origin_choice": 2, "cell": {"a": 14.323}, "sites": [["Sc", "8a", 0.125, 0.125, 0.125], ["V", "16d", 0.5, 0.5, 0.5], ["Al", "16c", 0, 0, 0], ["Al", "48f", 0.4862, 0.125, 0.125], ["Al", "96g", 0.0594, 0.0594, 0.3244]], "relaxed_in": "r²SCAN", "starting_structure": "a measured one from the Crystallography Open Database", "slab": {"atoms": 138, "thickness_A": 15.2, "surface_cell": {"a": 10.13, "b": 14.32, "gamma": 90.0}}}, "values": {"surface_energy_J_per_m2": null, "work_function_eV": null}, "ground_state": {"method": "r²SCAN", "program": "dft", "energy_above_hull_meV_per_atom": 17, "magnetic_order": "none"}, "notes_on_the_results": {"notes": ["More than 3.5 Å below the face, neighbouring atoms move 0.5 Å against each other as the slab relaxes, so it may no longer be a piece of this crystal. So its figures are unreliable, and none is given as a value."], "on_the_method": {"known_error": "None applies, since it gives no value."}}, "run_times": {"this_property": ["The learned potential PET-OMat, first guess at the structure, which DFT may not use (46 atoms): 12 s on 4 vCPUs (AMD EPYC).", "The learned potential PET-OMat, screening and relaxations of candidate slabs, 5 runs: from 9 s (at most 112 atoms) to 4.4 min (at most 200 atoms, 5 faces) on 16 vCPUs, summing to 9.4 min.", "r²SCAN relaxation in a fixed cell, 5 runs (cell with vacuum): from 52 s (92 atoms, 16 k-points, 5 steps) to 3.3 min (138 atoms, 12 k-points, 5 steps) on 16 vCPUs (AMD EPYC), summing to 8.2 min.", "r²SCAN single point, 8 runs: from 53 s (46 atoms, 288 k-points) to 4.5 min (138 atoms, 24 k-points, cell with vacuum) on 16 vCPUs (AMD EPYC), summing to 13 min.", "Together these used 8.2 vCPU-hours.", "These runs were for 5 cuts of its faces together."]}}